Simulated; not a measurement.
{"formula": "Dy2O3", "space_group": "Ia-3", "property": "a dopant's or impurity's charge states, levels and formation energy", "of": {"defect": "interstitial Si"}, "series": ["Guests between the atoms in Dy2O3 (Ia-3)", "Si between the atoms in different crystals"], "results": {"r²SCAN": {"method": {"name": "r²SCAN supercell at one k-point, searched from several starting structures in PBEsol, with more supplied afterwards, corrected for its size, and set against HSE06's band edges, with the energies of the states that are stable or nearly so from a larger supercell of 160 atoms", "program": "VASP 6.6.1 for the supercells and the alignment of the band edges, and our DFT code for the host's permittivities, gap in HSE06 and competing phases, with our own scripts for the search, the relaxations and the size correction", "known_error": "As it's run here, against 10 measured levels of interstitials (all in Si or Ge), this method was 0.08 eV off on average, or 7% of the gap (18% at worst), where guessing mid-gap is 27% off. Any that it didn't find in the gap (2) count as at its edge. That passed our mark. The tests of the method as it's run here weren't blind: the calculation, and our rules for which values count, were refined after results on those cases had been seen, though nothing was fitted to them. Formation energies were checked only for 8 interstitial 3d metals in Si, and were 0.43 eV (16%) from measured ones on average, and mostly too low.", "formation_energies": "They are VASP's, all lowered by 0.27 eV, which is our DFT code's difference from it on single points at a charge of +4, each with its own elements. That is because VASP's PAW files here are lighter. For these runs in our DFT code, VASP's structures were stretched evenly by 0.67% in length, to its own lattice for this crystal. At a charge of −2 the shifted energy still lies about 0.14 eV above our DFT code's."}, "values": {"host_band_gap_in_HSE06_eV": 5.45, "stable_charges": [4, 2, 0, -1, -2], "further_charges_may_be_stable": true, "transition_levels": [{"charges": "+4/+2", "above_valence_band_eV": 3.37, "below_conduction_band_eV": 2.08}, {"charges": "+2/0", "above_valence_band_eV": 4.21, "below_conduction_band_eV": 1.24}, {"charges": "0/-1", "above_valence_band_eV": 4.79, "below_conduction_band_eV": 0.66}, {"charges": "-1/-2", "above_valence_band_eV": 4.82, "below_conduction_band_eV": 0.63}], "formation_energy_with_fermi_level_at_valence_band_top_eV": {"+4": -10.75, "+2": -4.01, "+1": 0.47, "0": 4.42, "-1": 9.21, "-2": 14.03}, "formation_energy_with_fermi_level_in_mid_gap_eV": 0.15, "growth_for_these_energies": {"favours_the_defect": "most", "chemical_potentials_from_elements_at_0_K_eV": {"Si": 0.0}, "in_equilibrium_with": ["elemental Si"]}, "unpaired_electrons": {"+4": 0, "+2": 0, "0": 0, "-1": 1, "-2": 0}}, "bader_charges": {"method": "Bader's partition of r²SCAN's density in our DFT code, on VASP's structures and spins, in units of e. They are usually much smaller than formal charges. For these runs in our DFT code, VASP's structures were stretched evenly by 0.67% in length, to its own lattice for this crystal.", "by_the_cell's_charge": {"+4": {"guest": 3.28, "nearest_neighbours": [{"element": "O", "count": 4, "mean_charge": -1.6, "in_the_perfect_crystal": -1.44}]}, "+2": {"guest": 1.82, "nearest_neighbours": [{"element": "O", "count": 3, "mean_charge": -1.58, "in_the_perfect_crystal": -1.44}]}, "0": {"guest": 0.55, "nearest_neighbours": [{"element": "O", "count": 2, "mean_charge": -1.58, "in_the_perfect_crystal": -1.44}]}, "−1": {"guest": 0.11, "nearest_neighbours": [{"element": "O", "count": 2, "mean_charge": -1.55, "in_the_perfect_crystal": -1.44}]}, "−2": {"guest": -0.56, "nearest_neighbours": [{"element": "O", "count": 1, "mean_charge": -1.55, "in_the_perfect_crystal": -1.44}]}}}, "second_code": {"method": "Our DFT code repeated the stable states in r²SCAN as single points on VASP's structures and spins, with its own PAW files and its own energies of the elements. It then searched each for a lower electronic state, with the spin free and the atoms held. The structures, the band edges, any change in a larger supercell and any hydrogen-like estimate are taken from the first calculation, so those aren't checked. For these runs in our DFT code, VASP's structures were stretched evenly by 0.67% in length, to its own lattice for this crystal.", "levels_above_valence_band": {"(+4/+2)": {"VASP_eV": 3.37, "dft_eV": 3.41, "difference_as_percent_of_the_gap": 0.7}, "(+2/0)": {"VASP_eV": 4.21, "dft_eV": 4.18, "difference_as_percent_of_the_gap": -0.5}, "(0/−1)": {"VASP_eV": 4.79, "dft_eV": 4.7, "difference_as_percent_of_the_gap": -1.7}, "(−1/−2)": {"VASP_eV": 4.82, "dft_eV": 4.75, "difference_as_percent_of_the_gap": -1.3}}, "formation_energy_from_the_elements_in_mid_gap": {"dft_eV": 0.15, "difference_as_percent": -63.8}, "search_by_charge": {"+4": "It found no state more than 0.05 eV lower.", "+2": "It found no state more than 0.05 eV lower.", "0": "It found no state more than 0.05 eV lower.", "−1": "It found no state more than 0.05 eV lower.", "−2": "It found no state more than 0.05 eV lower."}}, "g0w0": {"method": "Our DFT code ran G₀W₀ from r²SCAN, without spin–orbit coupling, on the host's own cell, with a k-mesh of 2×2×2, and on the defect's closed shells, with the supercell's 80 sites and one k-point. A closed shell's quasiparticle gives the level with the atoms held, and our own code corrects that for the cell's size, taking its charge as a point. VASP's energy of the relaxation that follows is added where an electron leaves, and subtracted where one arrives. A level that takes several electrons at once is the mean of its steps. These levels weren't converged in the cell's size or checked against measurements, and a d or f level can depend strongly on the functional from which G₀W₀ starts.", "host's_gap_eV": 5.9, "levels": {"(+2/0)": {"r²SCAN's_level_as_percent_of_HSE06's_gap": 77, "G₀W₀'s_level_above_its_valence_band_eV": 4.43, "as_percent_of_its_gap": 75, "steps": [{"from_charge": 2, "to_charge": 1, "G₀W₀'s_level_with_the_atoms_held_eV": 5.66, "r²SCAN's_relaxation_energy_eV": 0.82, "change_in_a_larger_supercell_eV": -0.08}, {"from_charge": 0, "to_charge": 1, "G₀W₀'s_level_with_the_atoms_held_eV": 3.21, "r²SCAN's_relaxation_energy_eV": 0.93, "change_in_a_larger_supercell_eV": -0.03}]}, "(−1/−2)": {"r²SCAN's_level_as_percent_of_HSE06's_gap": 88, "G₀W₀'s_level_above_its_valence_band_eV": 4.99, "as_percent_of_its_gap": 85, "steps": [{"from_charge": -2, "to_charge": -1, "G₀W₀'s_level_with_the_atoms_held_eV": 3.81, "r²SCAN's_relaxation_energy_eV": 1.22, "change_in_a_larger_supercell_eV": -0.03}]}}}}, "HSE06": {"method": {"name": "HSE06 supercell at one k-point, with the atoms relaxed from where r²SCAN left them after a search in PBEsol, and from the structures that were supplied afterwards, and corrected for its size, with r²SCAN's changes of energy in a larger supercell of 160 atoms", "program": "Our DFT code, after the semilocal runs in VASP 6.6.1, with our own scripts for the search, the relaxations and the size correction", "known_error": "As it's run here, against 9 measured levels of interstitials (all in Si or Ge), this method was 0.13 eV off on average, or 12% of the gap (28% at worst), where guessing mid-gap is 26% off. Any that it didn't find in the gap (2) count as at its edge. That missed our pass mark, since it lacked over a fifth of the levels. It gave no value for 1 more. The tests of the method as it's run here weren't blind: the calculation, and our rules for which values count, were refined after results on those cases had been seen, though nothing was fitted to them."}, "values": {"host_band_gap_eV": 5.46, "stable_charges": [4, 2, 0, -1, -2], "further_charges_may_be_stable": true, "transition_levels": [{"charges": "+4/+2", "above_valence_band_eV": 3.36, "below_conduction_band_eV": 2.1}, {"charges": "+2/0", "above_valence_band_eV": 4.27, "below_conduction_band_eV": 1.19}, {"charges": "0/-1", "above_valence_band_eV": 4.78, "below_conduction_band_eV": 0.68}, {"charges": "-1/-2", "above_valence_band_eV": 4.82, "below_conduction_band_eV": 0.64}]}}, "DD-RSH-CAM": {"method": {"name": "DD-RSH-CAM supercell at one k-point, with the atoms relaxed from where r²SCAN left them after a search in PBEsol, and from the structures that were supplied afterwards, and corrected for its size, with r²SCAN's changes of energy in a larger supercell of 160 atoms", "program": "Our DFT code, after the semilocal runs in VASP 6.6.1, with our own scripts for the search, the relaxations and the size correction", "known_error": "As it's run here, against 9 measured levels of interstitials (all in Si or Ge), this method was 0.23 eV off on average, or 20% of the gap (54% at worst), and mostly too high, where guessing mid-gap is 26% off. Any that it didn't find in the gap (2) count as at its edge. That missed our pass mark, since it lacked over a fifth of the levels. It gave no value for 1 more. The tests of the method as it's run here weren't blind: the calculation, and our rules for which values count, were refined after results on those cases had been seen, though nothing was fitted to them."}, "values": {"host_band_gap_eV": 6.73, "stable_charges": [4, 2, 0, -1, -2], "further_charges_may_be_stable": true, "transition_levels": [{"charges": "+4/+2", "above_valence_band_eV": 4.46, "below_conduction_band_eV": 2.27}, {"charges": "+2/0", "above_valence_band_eV": 5.27, "below_conduction_band_eV": 1.45}, {"charges": "0/-1", "above_valence_band_eV": 5.75, "below_conduction_band_eV": 0.98}, {"charges": "-1/-2", "above_valence_band_eV": 5.87, "below_conduction_band_eV": 0.86}]}}}, "formation_energy_from_the_elements_in_mid_gap": {"about": "The guest comes from its element at 0 K, and any atom that it replaces returns to its own, so no compound limits their chemical potentials. The Fermi level is in the middle of HSE06's gap, and each method has its own lowest charge there. The elements have r²SCAN's structures and magnetic orders in each method, but for weak moments and moves worth under 0.05 eV, and any change that r²SCAN found in a larger supercell is added in each. Unless it's noted otherwise, the r²SCAN and rev-vdW-DF2 values are VASP's, shifted by our DFT code's difference from it on single points in r²SCAN. The HSE06 value comes from the same code and supercells as its levels, with no dispersion forces. The rev-vdW-DF2 value comes from single points in VASP on r²SCAN's structures and spins, at each charge within 0.5 eV of the lowest in r²SCAN. HSE06's and rev-vdW-DF2's formation energies haven't been checked against measurements. The shift of VASP's values is 0.27 eV downwards.", "r²SCAN": {"program": "VASP, shifted towards our DFT code", "charge": 4, "energy_eV": 0.15}, "HSE06": {"no_value": "It isn't settled in this method."}, "rev-vdW-DF2": {"program": "VASP, shifted towards our DFT code", "charge": 4, "energy_eV": 0.75}, "agreement": {"on_the_sign": "they agree", "spread_eV": 0.6, "spread_as_percent_of_the_mean_size": 133}}, "explaining_quantities": {"about": "These are for the first supercell, and the charges that came out stable, except those whose energy is only an estimate. Each functional relaxes from the last one's structure, and stops once it's predicted to gain under 8 meV more (16 in r²SCAN, after its first step), so distances may be a few hundredths of an Å off its own minimum, or still the last one's. One k-point can split bonds that should be equal, by as much as 6% for a soft centre in a narrow gap, and so a splitting of that size doesn't show a real distortion. A guest's move off its site may be false too. Orbitals are Kohn–Sham ones at the supercell's one k-point, which misses the band edges, and count from that functional's own valence-band top with no correction for the cell's charge, so they aren't transition levels. The nearest atoms needn't all be bonded.", "host_band_edges_on_r²SCAN's_structure_with_the_mean_potentials_aligned": {"r²SCAN": {"valence_band_top_eV": 0.0, "conduction_band_bottom_eV": 4.52}, "HSE06": {"valence_band_top_eV": -0.75, "conduction_band_bottom_eV": 4.7}}, "host_static_permittivity_in_r²SCAN_principal_values": [12.7, 12.7, 12.7], "r²SCAN": {"moments_and_shares": "within VASP's atomic spheres", "by_charge": {"+4": {"nearest_atoms_Å": {"O": [1.64, 1.64, 1.64, 1.64]}, "largest_move_of_a_host_atom_Å": 0.86, "the_cell's_moment_μB": 0, "highest_filled_orbital": {"eV": -0.11, "percent_on_the_guest": 0}, "lowest_empty_orbital": {"eV": 4.26, "percent_on_the_guest": 1}}, "+2": {"nearest_atoms_Å": {"O": [1.73, 1.73, 1.73], "Dy": [2.67]}, "largest_move_of_a_host_atom_Å": 0.99, "the_cell's_moment_μB": 0, "highest_filled_orbital": {"eV": 1.52, "percent_on_the_guest": 26}, "lowest_empty_orbital": {"eV": 4.69, "percent_on_the_guest": 1}}, "0": {"nearest_atoms_Å": {"O": [1.74, 1.75], "Dy": [2.61, 2.75]}, "largest_move_of_a_host_atom_Å": 0.7, "the_cell's_moment_μB": 0, "highest_filled_orbital": {"eV": 2.95, "percent_on_the_guest": 24}, "lowest_empty_orbital": {"eV": 4.93, "percent_on_the_guest": 2}}, "-1": {"no_atom_moved_in_this_functional": true, "nearest_atoms_Å": {"O": [1.75, 1.87], "Dy": [2.54, 2.66]}, "largest_move_of_a_host_atom_Å": 2.07, "the_cell's_moment_μB": 1, "moment_on_the_guest_μB": 0.06, "highest_filled_orbital": {"eV": 3.36, "percent_on_the_guest": 10}, "lowest_empty_orbital": {"eV": 4.48, "percent_on_the_guest": 8}}, "-2": {"nearest_atoms_Å": {"O": [1.74, 2.56], "Dy": [2.49, 2.55]}, "largest_move_of_a_host_atom_Å": 2.04, "the_cell's_moment_μB": 0, "highest_filled_orbital": {"eV": 3.02, "percent_on_the_guest": 20}, "lowest_empty_orbital": {"eV": 4.96, "percent_on_the_guest": 0}}}}, "HSE06": {"moments_and_shares": "Hirshfeld's and Voronoi's, in our DFT code", "by_charge": {"+4": {"nearest_atoms_Å": {"O": [1.63, 1.63, 1.63, 1.63]}, "largest_move_of_a_host_atom_Å": 0.86, "the_cell's_moment_μB": 0, "highest_filled_orbital": {"eV": -0.12, "percent_on_the_guest": 0}, "lowest_empty_orbital": {"eV": 5.25, "percent_on_the_guest": 1}}, "+2": {"nearest_atoms_Å": {"O": [1.71, 1.71, 1.71], "Dy": [2.68]}, "largest_move_of_a_host_atom_Å": 1.03, "the_cell's_moment_μB": 0, "highest_filled_orbital": {"eV": 1.82, "percent_on_the_guest": 40}, "lowest_empty_orbital": {"eV": 5.68, "percent_on_the_guest": 1}}, "0": {"nearest_atoms_Å": {"O": [1.73, 1.74], "Dy": [2.61, 2.73]}, "largest_move_of_a_host_atom_Å": 0.69, "the_cell's_moment_μB": 0, "highest_filled_orbital": {"eV": 3.27, "percent_on_the_guest": 40}, "lowest_empty_orbital": {"eV": 5.89, "percent_on_the_guest": 3}}, "-1": {"nearest_atoms_Å": {"O": [1.74, 1.85], "Dy": [2.54, 2.65]}, "largest_move_of_a_host_atom_Å": 2.06, "the_cell's_moment_μB": 1, "moment_on_the_guest_μB": 0.23, "highest_filled_orbital": {"eV": 3.87, "percent_on_the_guest": 28}, "lowest_empty_orbital": {"eV": 5.42, "percent_on_the_guest": 23}}, "-2": {"nearest_atoms_Å": {"O": [1.73, 2.54], "Dy": [2.49, 2.55]}, "largest_move_of_a_host_atom_Å": 2.03, "the_cell's_moment_μB": 0, "highest_filled_orbital": {"eV": 3.48, "percent_on_the_guest": 39}, "lowest_empty_orbital": {"eV": 5.92, "percent_on_the_guest": 1}}}}, "DD-RSH-CAM": {"moments_and_shares": "Hirshfeld's and Voronoi's, in our DFT code", "by_charge": {"+4": {"nearest_atoms_Å": {"O": [1.61, 1.61, 1.61, 1.61]}, "largest_move_of_a_host_atom_Å": 0.87, "the_cell's_moment_μB": 0, "highest_filled_orbital": {"eV": -0.12, "percent_on_the_guest": 0}, "lowest_empty_orbital": {"eV": 6.55, "percent_on_the_guest": 1}}, "+2": {"nearest_atoms_Å": {"O": [1.68, 1.68, 1.68], "Dy": [2.67]}, "largest_move_of_a_host_atom_Å": 1.04, "the_cell's_moment_μB": 0, "highest_filled_orbital": {"eV": 2.28, "percent_on_the_guest": 42}, "lowest_empty_orbital": {"eV": 7.02, "percent_on_the_guest": 1}}, "0": {"nearest_atoms_Å": {"O": [1.69, 1.71], "Dy": [2.6, 2.75]}, "largest_move_of_a_host_atom_Å": 0.67, "the_cell's_moment_μB": 0, "highest_filled_orbital": {"eV": 3.91, "percent_on_the_guest": 41}, "lowest_empty_orbital": {"eV": 7.22, "percent_on_the_guest": 2}}, "-1": {"nearest_atoms_Å": {"O": [1.71, 1.82], "Dy": [2.54, 2.67]}, "largest_move_of_a_host_atom_Å": 2.06, "the_cell's_moment_μB": 1, "moment_on_the_guest_μB": 0.22, "highest_filled_orbital": {"eV": 4.44, "percent_on_the_guest": 28}, "lowest_empty_orbital": {"eV": 6.84, "percent_on_the_guest": 22}}, "-2": {"nearest_atoms_Å": {"O": [1.71, 2.53], "Dy": [2.5, 2.55]}, "largest_move_of_a_host_atom_Å": 2.03, "the_cell's_moment_μB": 0, "highest_filled_orbital": {"eV": 4.01, "percent_on_the_guest": 40}, "lowest_empty_orbital": {"eV": 7.23, "percent_on_the_guest": 1}}}}}, "structure": {"host": {"relaxed_in": "r²SCAN", "relaxed_by": "VASP 6.6.1", "cell": {"a": 10.599}, "sites": [["Dy", "8a", 0, 0, 0], ["Dy", "24d", 0.2823, 0, 0.25], ["O", "48e", 0.0986, 0.1412, 0.6295]], "starting_structure": "a calculated one from the Materials Project"}, "defect_in_r²SCAN": {"supercell_vectors_Å": [[0.0, 0.0, -10.599], [0.0, 10.599, 0.0], [10.599, 0.0, 0.0]], "the_16_nearest_atoms_from_the_guest_by_charge_Å": {"+4": [["O", 0.92, -0.98, 0.93], ["O", -0.91, 0.99, 0.93], ["O", -1.03, -0.95, -0.86], ["O", 1.02, 0.94, -0.88], ["O", -1.43, 1.55, -1.94], ["O", 1.41, -1.57, -1.94], ["Dy", -0.01, -0.01, 2.88], ["Dy", -0.01, -0.01, -2.89], ["Dy", 2.89, -0.4, -0.48], ["Dy", -0.14, 2.91, -0.53], ["Dy", -2.9, 0.38, -0.47], ["Dy", 0.12, -2.92, -0.53], ["O", 1.3, 3.69, 1.01], ["O", 1.37, 1.62, 3.46], ["O", -1.32, -3.71, 1.01], ["O", 3.82, 1.28, 0.55]], "+2": [["O", 0.17, -1.7, 0.24], ["O", -1.7, 0.24, 0.17], ["O", 0.24, 0.17, -1.7], ["Dy", -1.54, -1.54, -1.55], ["Dy", 2.08, -0.84, 1.71], ["Dy", -0.84, 1.71, 2.08], ["Dy", 1.71, 2.08, -0.84], ["O", 0.44, 0.03, 3.01], ["O", 0.03, 3.01, 0.43], ["O", 3.01, 0.44, 0.03], ["O", -2.6, -2.46, 0.11], ["O", -2.46, 0.12, -2.6], ["O", 0.12, -2.6, -2.46], ["Dy", -3.26, -1.01, 1.71], ["Dy", 1.71, -3.26, -1.02], ["Dy", -1.01, 1.72, -3.26]], "0": [["O", 0.22, -1.51, 0.84], ["O", -1.43, 0.71, 0.73], ["Dy", -0.23, -0.08, 2.59], ["Dy", 2.55, -0.3, -0.99], ["Dy", -0.1, 2.6, -0.93], ["O", 1.47, 1.28, -2.09], ["Dy", -0.31, -2.81, -0.91], ["Dy", -0.22, -0.11, -3.07], ["Dy", -2.94, 0.17, -0.9], ["O", -1.91, -1.5, -1.97], ["O", 1.18, -1.75, -2.32], ["O", -1.61, 1.52, -2.31], ["O", 1.15, 1.59, 3.13], ["O", 3.67, 1.2, 0.15], ["Dy", 2.01, -2.76, 1.82], ["O", 1.15, 3.65, 0.63]], "-1": [["O", 1.22, -1.09, -0.62], ["O", -1.23, -1.27, -0.6], ["Dy", -0.1, -0.33, -2.52], ["Dy", -0.2, 2.46, 1.0], ["Dy", 2.61, 0.04, 1.0], ["Dy", 0.05, -2.75, 0.84], ["Dy", -2.77, -0.48, 0.95], ["O", -1.82, 1.16, 2.13], ["O", 1.55, -1.54, 2.13], ["Dy", -0.11, -0.19, 3.15], ["O", 1.28, 1.46, 2.5], ["O", -1.47, -1.84, 2.36], ["O", -1.51, 1.41, -3.02], ["Dy", 2.18, 2.44, -1.74], ["O", 1.41, 1.05, -3.36], ["O", -1.51, 3.54, -0.56]], "-2": [["O", 0.87, -1.39, -0.59], ["Dy", -0.52, 2.18, 1.09], ["Dy", -0.53, -0.74, -2.38], ["O", -1.66, -1.84, -0.65], ["Dy", 2.34, -0.28, 1.1], ["O", 0.93, 1.18, 2.68], ["O", 1.19, -1.84, 2.15], ["Dy", -0.31, -2.98, 0.78], ["Dy", -2.95, -0.78, 0.85], ["Dy", 1.78, 2.06, -1.63], ["O", -2.16, 0.85, 2.17], ["Dy", -0.45, -0.49, 3.18], ["O", 1.02, 0.68, -3.3], ["O", 1.01, 3.47, -0.06], ["O", -1.8, -2.13, 2.35], ["O", 3.45, 1.07, -0.51]]}}}, "notes": {"on all the methods": ["Charges from +4 to −2 were calculated, in a supercell of 80 atoms whose images lie 10.6 Å apart. There, at one mean-value k-point, away from Γ, VASP relaxed 90 defect structures with PBEsol, and then, with r²SCAN, the best at each charge that the defect held. A relaxation stops, often at its first step in the second functional, once it is predicted to gain under 4 meV more in the first or 8 meV in the second (16 after its first step), and that gain is counted. One that runs out of steps may have up to 50 meV left. The size correction (after Kumagai and Oba) uses a static permittivity of 12.7. Of the structures in PBEsol, 60 began from random places, at charges of +4, +3, +2, +1 and 0. Where PBEsol left other forms near the best there, the lowest few were relaxed in r²SCAN too. Last, eight in PBEsol began from the best structure of a nearby charge. That stage found no clearly lower state that is counted. After all that, two more structures were supplied, since other runs of ours suggested a lower state or a further stable charge. At −1 and −2 there were two that we had reached by relaxations, at this charge or others, from a structure that our searches by DFT had found for another guest in this crystal. Each was relaxed in r²SCAN in the first supercell and, if it was sound there, in the larger one, which decides. At −1 and −2 it gave the only state that the defect holds by itself in r²SCAN. This study's search in PBEsol hadn't reached −1 and −2. Each form that we had reached so was also tried in PBEsol at any nearby charge where it seemed promising, and only the best were supplied.", "But for what was supplied, only its likeliest places and some random ones were calculated, so a lower one may have been missed.", "A guest that takes a host atom's site, and leaves that atom between the others, can count as this defect too, but the search often misses such forms. The values aren't compared with those of the two as separate defects, which may cost less.", "Only the nearest neighbours are listed, so longer bonds may be left out.", "Every value leaves out spin–orbit coupling, which in r²SCAN narrows the host's gap by 0.02 eV (0%).", "The host was relaxed with its symmetry kept. On a coarser k-mesh that both codes took, VASP's gap with the supercell's PAW files differs from our DFT code's in HSE06 by +0.041 eV (+0.7%), and in DD-RSH-CAM by +0.044 eV (+0.7%). The conduction-band bottom is set by our DFT code's gap, so depths below it from VASP's cells would change by as much against VASP's own.", "DD-RSH-CAM's share of exact exchange comes from the electronic permittivity in r²SCAN, and wasn't made self-consistent. Fitted to the screening in the random-phase approximation on r²SCAN's bands, its inverse range is 1.41 Å⁻¹.", "The search can still miss a lower structure. In 91 settled defects of a random sample, twelve further random starting structures at each charge that they held lowered the least energy at some Fermi level by over 0.1 eV in 11, in r²SCAN's first supercell. The median of those falls was 0.4 eV (17% of the gap), and the largest 1.9 eV. Counting unstable charges too, 27 of 424 states fell by over 0.1 eV. This record's values include no such further random structures.", "Our DFT code ran the hybrids, and any G₀W₀, on VASP's lattice, where its own r²SCAN has this crystal under a pressure of 3.3 GPa. ", "To scale any error here, 0.1 eV is 1.8% of this crystal's gap in HSE06. The tests and other runs of ours that the methods' notes cite mostly used earlier builds of the programs."], "on r²SCAN": ["Aligned by the mean electrostatic potential, HSE06's valence-band top lies 0.75 eV below r²SCAN's, and its conduction-band bottom 0.18 eV above r²SCAN's, whose gap is 4.52 eV with the supercell's settings. The 4f electrons of Dy are held in the core, so any band edge, level or trapping that they would bring is left out. Unless it is said below, a deep level stays put while those edges move, so its depth changes by that edge's shift.", "With r²SCAN, VASP also relaxed the states that are stable or nearly so in a larger supercell, of 160 atoms whose images lie 15.0 Å apart, and corrected them likewise. That changed their energies by +0.02 eV at +4, 0.00 eV at +3, −0.04 eV at +3 with the electron trapped, +0.09 eV at +2, +0.01 eV at +1, −0.02 eV at 0, −0.03 eV at −1 and −0.06 eV at −2. The results include those changes, while the structures and the relaxation that follows a capture are the first cell's. Any other charge takes the change of the nearest one that was repeated without a trapped carrier. Counting from the valence-band top, the first cell alone gave (+4/+2) at 3.34 eV; (+2/0) at 4.27 eV; (0/−1) at 4.79 eV; (−1/−2) at 4.85 eV.", "The level (+4/+2) takes more than one electron at once (negative U), and there the charge +3 lies 0.11 eV higher with its electron self-trapped (and its self-interaction taken out). The level (+2/0) takes more than one electron at once (negative U), and there the charge +1 lies 0.26 eV higher.", "At a charge of +2, it has 3 O at 1.73 Å, and one Dy atom has moved 1.0 Å away from it. At a charge of +4, it has 4 O at 1.64 Å, and 2 O atoms have moved 0.8 to 0.9 Å towards it. At a charge of 0, it has 2 O at 1.75 Å, and one O atom has moved 0.7 Å off its site. At a charge of −1, with one unpaired electron and 42% of the atoms' spin on two Dy, it has 2 O at 1.75 to 1.87 Å, and one O atom has moved 2.1 Å off its site. At a charge of −2, it has 1 O at 1.74 Å, and one O atom has moved 2.0 Å off its site.", "The following capture's numbers are only for information, and aren't settled, since one of its two states is never stable. At a charge of +3 the defect can capture a hole from the valence-band top, which frees 3.49 eV. The atoms then move, by 3.3 amu^½ Å in mass-weighted distance, and give 1.01 eV to phonons, so the emission peaks at 2.47 eV. Of that relaxation, 0.33 eV is the correction for the cell's size, mostly for the ions' polarisation beyond it. The motion and its forces are only those within the cell. By the forces that set off that motion, the phonons' mean energy is 49 meV, and so the Huang–Rhys factor is 21. That makes the band 0.52 eV wide at half its height in the cold, and 0.61 eV at 300 K. The two states' parabolas cross 1.5 eV up, which is the classical barrier to capture without light. Any error in HSE06's gap passes into these energies. This capture is at the level (+4/+3), 3.49 eV above the valence-band top and 1.97 eV below the conduction-band bottom. That isn't among the levels above, since the state at a charge of +3 misses being stable by 0.11 eV where it comes nearest. In that state the electron traps itself. It is shared by two Dy, which close from 4.23 to 4.03 Å and hold 28% of its orbital each.", "The study stops at a charge of −2, though the defect may have room for more electrons. So a level may be missing, and the formation energy too high where the Fermi level is high.", "With the Fermi level at the valence-band top, the formation energy is −7.27 eV at a charge of +3. By these runs that charge is never stable.", "With the Fermi level less than 2.69 eV above the valence-band top its energy is below zero, so it would form until it had pushed the Fermi level back.", "The size correction reaches 2.8 eV in the first supercell, so the energy at a charge of +4 is less sure. The charge −1 is stable by only 0.02 eV, which is within this method's error, so it may not be stable at all. HSE06 often makes so wide a gap too narrow, by a few tenths of an eV or, in the widest, by over 2 eV, so levels may lie further from one edge or both than is given, and one just inside the true gap may be missed. The edges' error also passes into the formation energies of charged states, and of those with a shallow or localised carrier.", "The chemical potentials rest on energies at 0 K in r²SCAN, by our DFT code, of the elements, the host and any competing phases, each relaxed within its symmetry and searched for lower magnetic states in small cells. Those phases were picked from lists of known and predicted crystals by earlier calculations and learned potentials' estimates, so one may have been missed. Unmeasured cells that seem to be only the host with a little of the guest weren't counted.", "In our DFT code's runs too the 4f electrons of Dy were held in the core, which can put a potential that is counted from the metal some tenths of an eV off."], "on HSE06": ["Our DFT code then relaxed the perfect cell and eight of the defect's structures in HSE06, on the same lattice. The perfect cell's atoms hardly moved. The valence-band top and the gap of 5.46 eV are HSE06's by our DFT code for the crystal's own cell, whose atoms were relaxed likewise, but on a k-mesh and with its symmetry kept. That widened the gap by 0.01 eV. The 4f electrons of Dy are held in the core, so any band edge, level or trapping that they would bring is left out.", "At each structure's end our DFT code searched for a lower electronic state, with the net spin free. The atoms were held in that search, so it can miss a state that is lower only once they have moved. For the states that count it found none more than 0.03 eV lower.", "Last, this hybrid relaxed the defect straight from each supplied structure. At −1 and −2 that gave the state that counts, whose gain on relaxing is from there.", "With r²SCAN, VASP also relaxed the states that are stable or nearly so in a larger supercell, of 160 atoms whose images lie 15.0 Å apart, and corrected them likewise. That changed their energies by +0.02 eV at +4, −0.04 eV at +3, +0.09 eV at +2, +0.01 eV at +1, −0.02 eV at 0, −0.03 eV at −1 and −0.06 eV at −2. HSE06 wasn't run in that cell, and its energies at those charges are given the same changes. Any other charge takes the change of the nearest one that was repeated without a trapped carrier. Where its own electron is spread and not trapped, that state takes the change of the one without it.", "As the Fermi level rises through the gap, the defect's charge goes from +4 to +2, then 0, then −1, then −2. (+4/+2) lies 3.36 eV above the valence-band top and 2.10 eV below the conduction-band bottom. It takes more than one electron at once (negative U), and there the charge +3 lies 0.38 eV higher. (+2/0) lies 4.27 eV above the valence-band top and 1.19 eV below the conduction-band bottom. It takes more than one electron at once (negative U), and there the charge +1 lies 0.39 eV higher. (0/−1) lies 4.78 eV above the valence-band top and 0.68 eV below the conduction-band bottom. (−1/−2) lies 4.82 eV above the valence-band top and 0.64 eV below the conduction-band bottom.", "Counting from the valence-band top, the study from r²SCAN's energies, in HSE06's gap of 5.45 eV on r²SCAN's structure, has (+4/+2) at 3.37 eV; (+2/0) at 4.21 eV; (0/−1) at 4.79 eV; (−1/−2) at 4.82 eV.", "At a charge of +2, it has 3 O at 1.71 Å, and one Dy atom has moved 1.0 Å away from it. At a charge of +4, it has 4 O at 1.63 Å, and 2 O atoms have moved 0.8 to 0.9 Å towards it. At a charge of 0, it has 2 O at 1.73 Å. At a charge of −1, with one unpaired electron and 57% of the atoms' spin on one Si and two Dy, it has 2 O at 1.74 to 1.85 Å, and one O atom has moved 2.1 Å off its site. At a charge of −2, it has 1 O at 1.73 Å, and one O atom has moved 2.0 Å off its site.", "The defect's own relaxation in HSE06 gained 0.02 eV at +4, 0.01 eV at +3, 0.03 eV at +2, 0.02 eV at +1, 0.02 eV at 0, 0.02 eV at −1 and 0.02 eV at −2.", "The following capture's numbers are only for information, and aren't settled, since one of its two states isn't counted as stable. At a charge of +2 the defect can capture a hole from the valence-band top, which frees 2.98 eV. The atoms then rearrange, by 17.7 amu^½ Å in mass-weighted distance, and give 1.98 eV to phonons, so the emission peaks at 1.00 eV. Of that relaxation, 0.25 eV is the correction for the cell's size, mostly for the ions' polarisation beyond it. The motion and its forces are only those within the cell. An atom moves by 1.5 Å or more, even to the nearest copy of the final structure. Any error in HSE06's gap passes into these energies. So this capture's relaxation probably includes a step from one well to another, which one pair of parabolas doesn't describe, and no phonon energy, Huang–Rhys factor, barrier or width is given. This capture is at the level (+3/+2), 2.98 eV above the valence-band top and 2.48 eV below the conduction-band bottom. That isn't among the levels above, since the state at a charge of +3 misses being stable by 0.38 eV where it comes nearest. In that state, with one unpaired electron and 49% of the atoms' spin on two Dy, it has 4 O at 1.62 Å, and 2 O atoms have moved 0.8 to 1.0 Å towards it.", "The study stops at a charge of −2, though the defect may have room for more electrons. So a level may be missing where the Fermi level is high.", "The charge −1 is stable by only 0.02 eV, which is within this method's error, so it may not be stable at all. HSE06 often makes so wide a gap too narrow, by a few tenths of an eV or, in the widest, by over 2 eV, so levels may lie further from one edge or both than is given, and one just inside the true gap may be missed."], "on DD-RSH-CAM": ["Our DFT code then relaxed the perfect cell and eight of the defect's structures in DD-RSH-CAM, on the same lattice. The perfect cell's atoms hardly moved. The valence-band top and the gap of 6.73 eV are DD-RSH-CAM's by our DFT code for the crystal's own cell, whose atoms were relaxed likewise, but on a k-mesh and with its symmetry kept. That narrowed the gap by 0.01 eV. The 4f electrons of Dy are held in the core, so any band edge, level or trapping that they would bring is left out. DD-RSH-CAM's share of exact exchange falls from 100% at short range to 25% at long range, which is the inverse of the crystal's electronic permittivity, and is half way between at 0.3 Å.", "At each structure's end our DFT code searched for a lower electronic state, with the net spin free. The atoms were held in that search, so it can miss a state that is lower only once they have moved. For the states that count it found none more than 0.03 eV lower.", "Last, this hybrid relaxed the defect straight from each supplied structure. At −1 and −2 that gave the state that counts, whose gain on relaxing is from there.", "With r²SCAN, VASP also relaxed the states that are stable or nearly so in a larger supercell, of 160 atoms whose images lie 15.0 Å apart, and corrected them likewise. That changed their energies by +0.02 eV at +4, −0.04 eV at +3, +0.09 eV at +2, +0.01 eV at +1, −0.02 eV at 0, −0.03 eV at −1 and −0.06 eV at −2. DD-RSH-CAM wasn't run in that cell, and its energies at those charges are given the same changes. Any other charge takes the change of the nearest one that was repeated without a trapped carrier. Where its own electron is spread and not trapped, that state takes the change of the one without it.", "As the Fermi level rises through the gap, the defect's charge goes from +4 to +2, then 0, then −1, then −2. (+4/+2) lies 4.46 eV above the valence-band top and 2.27 eV below the conduction-band bottom. It takes more than one electron at once (negative U), and there the charge +3 lies 0.16 eV higher. (+2/0) lies 5.27 eV above the valence-band top and 1.45 eV below the conduction-band bottom. It takes more than one electron at once (negative U), and there the charge +1 lies 0.42 eV higher. (0/−1) lies 5.75 eV above the valence-band top and 0.98 eV below the conduction-band bottom. (−1/−2) lies 5.87 eV above the valence-band top and 0.86 eV below the conduction-band bottom.", "Counting from the valence-band top, the study from r²SCAN's energies, in HSE06's gap of 5.5 eV, has (+4/+2) at 3.37 eV; (+2/0) at 4.21 eV; (0/−1) at 4.79 eV; (−1/−2) at 4.82 eV. That puts (+4/+2) 2.08 eV, (+2/0) 1.24 eV, (0/−1) 0.66 eV and (−1/−2) 0.63 eV below HSE06's conduction-band bottom.", "At a charge of +2, it has 3 O at 1.68 Å, and one Dy atom has moved 1.0 Å away from it. At a charge of +4, it has 4 O at 1.61 Å, and 2 O atoms have moved 0.9 Å towards it. At a charge of 0, it has 2 O at 1.70 Å. At a charge of −1, with one unpaired electron and 56% of the atoms' spin on one Si and two Dy, it has 2 O at 1.71 to 1.82 Å, and one O atom has moved 2.1 Å off its site. At a charge of −2, it has 1 O at 1.71 Å, and one O atom has moved 2.0 Å off its site.", "The defect's own relaxation in DD-RSH-CAM gained 0.07 eV at +4, 0.05 eV at +3, 0.06 eV at +2, 0.05 eV at +1, 0.04 eV at 0, 0.04 eV at −1 and 0.03 eV at −2.", "The following capture's numbers are only for information, and aren't settled, since one of its two states isn't counted as stable. At a charge of +2 the defect can capture a hole from the valence-band top, which frees 4.29 eV. The atoms then rearrange, by 17.9 amu^½ Å in mass-weighted distance, and give 2.39 eV to phonons, so the emission peaks at 1.91 eV. Of that relaxation, 0.25 eV is the correction for the cell's size, mostly for the ions' polarisation beyond it. The motion and its forces are only those within the cell. An atom moves by 1.5 Å or more, even to the nearest copy of the final structure. Any error in DD-RSH-CAM's gap passes into these energies. So this capture's relaxation probably includes a step from one well to another, which one pair of parabolas doesn't describe, and no phonon energy, Huang–Rhys factor, barrier or width is given. This capture is at the level (+3/+2), 4.29 eV above the valence-band top and 2.43 eV below the conduction-band bottom. That isn't among the levels above, since the state at a charge of +3 misses being stable by 0.16 eV where it comes nearest. In that state, with one unpaired electron and 49% of the atoms' spin on two Dy, it has 4 O at 1.61 Å, and 2 O atoms have moved 0.8 to 1.0 Å towards it.", "The study stops at a charge of −2, though the defect may have room for more electrons. So a level may be missing where the Fermi level is high.", "The charge −1 is stable by only 0.06 eV, which is within this method's error, so it may not be stable at all. In our tests on oxides of Zn, Cd or main-group metals, DD-RSH-CAM's gap was usually wider than the measured one, in nine of them by 0.7 eV on average. So this gap may be too wide, and levels may lie nearer one edge or both than is given."]}, "run_times": ["HSE06 single point, with a search for lower states, in our DFT code, 2 runs (80 to 81 atoms): 390 to 458 s each on 8 vCPUs (AMD EPYC).", "HSE06 relaxation, with a search for lower states, in our DFT code, 8 runs (80 to 81 atoms): 262 to 2,760 s each on 8 vCPUs (AMD EPYC, Intel Xeon).", "HSE06 band edges of the host in our DFT code (40 atoms): 62 s on 16 vCPUs (AMD EPYC).", "HSE06 relaxation of the host's own cell in our DFT code (40 atoms): 125 s on 8 vCPUs (AMD EPYC).", "HSE06 band edges of the host in our DFT code (40 atoms): 200 s on 8 vCPUs (Intel Xeon).", "DD-RSH-CAM single point, with a search for lower states, in our DFT code, 2 runs (80 to 81 atoms): 574 to 1,287 s each on 8 vCPUs (AMD EPYC, Intel Xeon).", "DD-RSH-CAM relaxation, with a search for lower states, in our DFT code, 8 runs (80 to 81 atoms): 232 to 3,936 s each on 8 vCPUs (AMD EPYC, Intel Xeon).", "DD-RSH-CAM band edges of the host in our DFT code (40 atoms): 78 s on 16 vCPUs (AMD EPYC).", "DD-RSH-CAM relaxation of the host's own cell in our DFT code (40 atoms): 244 s on 8 vCPUs (AMD EPYC).", "DD-RSH-CAM band edges of the host in our DFT code (40 atoms): 572 s on 8 vCPUs (Intel Xeon).", "HSE06 relaxation, with a search for lower states, in our DFT code, 2 runs (81 atoms): 20 to 25 s each on one H100.", "DD-RSH-CAM relaxation, with a search for lower states, in our DFT code, 2 runs (81 atoms): 27 to 41 s each on one H100.", "HSE06 single point of a reference in our DFT code (2 atoms): 11 s on 8 vCPUs (AMD EPYC).", "r²SCAN single point, with a search for lower states, in our DFT code, 6 runs (80 to 81 atoms): 59 to 177 s each on 8 vCPUs (AMD EPYC, Intel Xeon).", "r²SCAN single point of a reference in our DFT code (2 atoms): 3 s on 8 vCPUs (AMD EPYC).", "G₀W₀ of the host in our DFT code (40 atoms): 27 s on 16 vCPUs (Intel Xeon).", "G₀W₀ of a doped supercell in our DFT code, 3 runs (81 atoms): 155 to 385 s each on 16 vCPUs (AMD EPYC)."]}